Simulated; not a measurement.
{"formula": "CsTi3Bi5", "space_group": "P6/mmm", "property": "the elastic constants, and the bulk, shear and Young's moduli", "method": {"name": "small strains, starting from the crystal as relaxed in vdW-DF-cx", "program": "VASP 6.6.1", "run_in": "vdW-DF-cx", "as_run": ["VASP strained the relaxed crystal, in vdW-DF-cx."], "by_quantity": ["bulk modulus: vdW-DF-cx, Hill's mean"], "in_general": "The cell is strained slightly along each independent direction, its atoms are relaxed, and the elastic constants are read from the stresses, in the ground state's own method and magnetic order. The moduli are Hill's means for a dense polycrystal at 0 K. They say how a perfect crystal gives at first, and nothing of when it yields or breaks. Our DFT code, VASP or ABINIT gives the forces and stresses, and our own scripts fit the constants to them. Outside our DFT code they also relax the atoms, and they correct VASP's stress for its cutoff."}, "notes": ["VASP strained the relaxed crystal, in vdW-DF-cx."], "caution": "Some of these results are doubtful; see the notes after them.", "values": {"bulk_modulus_in_GPa": 31, "shear_modulus_in_GPa": 18, "Young's_modulus_in_GPa": 46}, "structure": {"cell": {"a": 5.757, "c": 9.259}, "sites": [["Cs", "1a", 0, 0, 0], ["Ti", "3g", 0.5, 0, 0.5], ["Bi", "1b", 0, 0, 0.5], ["Bi", "4h", "1/3", "2/3", 0.2379]], "relaxed_in": "vdW-DF-cx", "starting_structure": "a calculated one from the Open Quantum Materials Database"}, "notes_on_the_results": {"notes": ["Elastic constants in GPa (atoms relaxed under strains of about 2%, x along a and y in the plane of a and b): C₁₁ = 91.5, C₁₂ = 38.6, C₁₃ = 15.2, C₃₃ = 26.1, C₄₄ = 13.3.", "A polycrystal, by Hill's mean: bulk modulus 31.4 GPa, shear modulus 18.2 GPa, Young's modulus 45.7 GPa, Poisson's ratio 0.26. The crystal is so anisotropic that the mean is only a rough guide, since Reuss's and Voigt's bounds put the bulk modulus between 24.1 and 38.6 GPa."]}, "run_times": {"this_calculation": ["The learned potential PET-OMat, finite-difference Hessian to precondition DFT's relaxation, 4 runs (9 atoms): 7 to 8 s each on 4 vCPUs (Intel Xeon), summing to 31 s.", "VASP, vdW-DF-cx relaxation in a fixed cell for the elastic constants, 4 runs (9 atoms, 700 k-points, 3 steps): 11 to 34 min each on 16 vCPUs, summing to 87 min.", "Together these used 23 vCPU-hours."]}}